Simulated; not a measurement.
{"formula": "Ca3Ni3Si2", "space_group": "Pnma", "property": "vacancy", "of": {"defect": "Ni vacancy", "charge": 0}, "method": {"name": "r²SCAN supercell, relaxed in a fixed cell", "program": "dft", "known_error": "In 25 pure metals the vacancy's energy was 0.3 eV from the measured one on average and up to 1.1 eV off; no alloy or metallic compound was checked, and of magnetic compounds only two oxides, whose O vacancies were 0.3 and 0.9 eV too high."}, "notes": ["An element's sites are numbered in the order in which the structure lists them."], "caution": "Some of these results are doubtful; see the notes after them.", "values": {"formation_energy_with_its_atom_put_in_its_element_eV": null, "element_as": null, "change_of_net_moment_muB": null}, "structure": {"cell": {"a": 9.207, "b": 3.921, "c": 18.062}, "sites": [["Ca", "4c", 0.1078, 0.25, 0.0703], ["Ca", "4c", 0.1241, 0.25, 0.6833], ["Ca", "4c", 0.1437, 0.25, 0.4312], ["Ni", "4c", 0.3057, 0.25, 0.8076], ["Ni", "4c", 0.3747, 0.25, 0.3142], ["Ni", "4c", 0.4437, 0.25, 0.6926], ["Si", "4c", 0.1251, 0.25, 0.2502], ["Si", "4c", 0.1246, 0.25, 0.8909]], "relaxed_in": "r²SCAN", "starting_structure": "a measured one from the Crystallography Open Database"}, "ground_state": {"method": "r²SCAN", "program": "dft", "energy_above_hull_meV_per_atom": 0, "magnetic_order": "none"}, "notes_on_the_results": {"notes": ["Those differ slightly, which adds to the error of any difference between the runs, and can by itself fail a check.", "Its energy isn't settled. Its run on the final, finer k-points didn't finish, which leaves only its energy on the relaxation's. In a supercell of 96 atoms that repeats every 10.0 Å, the calculation gave 1.05 eV for the vacancy on Ni3, against ferromagnetic fcc Ni (space group Fm-3m). The cell's net moment changed by 0.40 μB. A lone vacancy's energy in this crystal may be very different, so nothing here counts as a value. A learned potential (PET-OMat) gave DFT its first guess."]}, "run_times": {"this_property": ["The learned potential PET-OMat, relaxations of a supercell with a vacancy (95 atoms, 3 defect positions): 79 s on 16 vCPUs (AMD EPYC).", "r²SCAN relaxation in a fixed cell, 7 runs (12 k-points): from 2.1 min (95 atoms, 4 steps) to 18 min (95 atoms, spin-polarised, 5 steps) on 16 vCPUs (AMD EPYC), summing to 58 min.", "r²SCAN single point, 8 runs: from 70 s (32 atoms, 270 k-points) to 20 min (95 atoms, 12 k-points, spin-polarised) on 16 vCPUs (AMD EPYC), summing to 1.9 h.", "r²SCAN single point (32 atoms, 36 k-points): 60 s on 4 vCPUs (AMD EPYC).", "r²SCAN single point (95 atoms, 90 k-points, spin-polarised): 35 min on 32 vCPUs (Intel Xeon).", "r²SCAN single point, with its SCF unconverged, 2 runs (95 atoms, 12 k-points, spin-polarised): 58 to 71 min each on 16 vCPUs.", "r²SCAN single point, with its SCF unconverged (95 atoms, 90 k-points, spin-polarised): 2.9 h on 32 vCPUs (AMD EPYC).", "r²SCAN single point, 2 runs (95 atoms, 12 k-points, spin-polarised): 2.3 to 2.8 h each on 32 vCPUs (Intel Xeon).", "r²SCAN single point, out of memory (95 atoms, 90 k-points, spin-polarised): 11 s on 32 vCPUs (Intel Xeon).", "r²SCAN single point, out of memory, 2 runs (95 atoms, 90 k-points, spin-polarised): 46 to 54 s each on 16 vCPUs (AMD EPYC).", "Together these used 358 vCPU-hours.", "Its runs, timed or not, include those on the perfect crystal, but not any shared ones behind its element's energy."]}}